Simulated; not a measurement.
{"series": "Conductors on both sides of about 7.5 B atoms per nm²", "what_changes": "the conductor", "about": "These values are gathered from the members' own records, and the series may have further members that aren't given here. A pair of members is compared in the methods that have both. The methods disagree on it if two put it in opposite orders, each by more than any stated margin, and it's otherwise too close to tell if one is within that margin. Signs are counted likewise. A percentage is null where the mean size is within the margin. Agreement between methods doesn't show that they're right.", "quantities": [{"quantity": "the specific resistance at 300 K, in fΩ m²", "methods_and_checks": [{"for": ["Cu(111)", "Al-terminated CuAl2(110)", "Al3Sc(111)", "C54 TiSi2(001)", "Ir(111)", "Mo(110)", "MoSi2(110)", "NiAl(110)", "NiSi(010)", "Rh(111)", "Ru(0001)", "RuAl(110)", "Si-terminated CoSi2(111)", "W(110)"], "about": "Landauer transmission at zero bias between perfect leads, by plane-wave DFT, with every method on one structure. The value is 1/G − (1/G₁ + 1/G₂)/2, where G₁ and G₂ are the ballistic conductances of the two leads alone. A join with foreign atoms is in the lowest form that was found with the conductors' faces free to rearrange, and not as a process would leave it. Leads of one conductor are aligned or twinned, so their clean join has no ordinary grain boundary and little or no resistance, whereas two conductors' has its own. Its values can differ twofold between nearly tied forms, or between repeats. This method missed its lab check. On sharp joins of 27 pairs of elemental metals, the main method differed from the resistances measured in cold, mostly sputtered multilayers by a factor of 1.8 on average, with 16 too high, and several off by over threefold. A magnet counted by a quarter of the sum of its two spins' resistances. Without the 4 pairs that mix most in those samples the mean factor was 1.6. Where two pairs' measurements differ by over 75%, it ordered them rightly 83% of the time. Through a layer of h-BN it was many orders of magnitude under the one measurement, whose transferred sheet may not have been in clean contact. We found no usable measurement for a conducting liner, a residue or a compound's join."}, {"for": ["Co(0001)"], "about": "Landauer transmission at zero bias between perfect leads, by plane-wave DFT, with every method on one structure. The value is 1/G − (1/G₁ + 1/G₂)/2, where G₁ and G₂ are the ballistic conductances of the two leads alone. In a magnet each spin's resistance is found alone, and the two are combined in parallel. A join with foreign atoms is in the lowest form that was found with the conductors' faces free to rearrange, and not as a process would leave it. Leads of one conductor are aligned or twinned, so their clean join has no ordinary grain boundary and little or no resistance, whereas two conductors' has its own. Its values can differ twofold between nearly tied forms, or between repeats. This method missed its lab check. On sharp joins of 27 pairs of elemental metals, the main method differed from the resistances measured in cold, mostly sputtered multilayers by a factor of 1.8 on average, with 16 too high, and several off by over threefold. A magnet counted by a quarter of the sum of its two spins' resistances. Without the 4 pairs that mix most in those samples the mean factor was 1.6. Where two pairs' measurements differ by over 75%, it ordered them rightly 83% of the time. Through a layer of h-BN it was many orders of magnitude under the one measurement, whose transferred sheet may not have been in clean contact. We found no usable measurement for a conducting liner, a residue or a compound's join."}], "members": [{"member": "Cu(111)", "note": "It has 7.5 per nm². From the bottom up, the repeat's layers of atoms around the B are 12 Cu / 12 Cu / 10 Cu + 5 B (over 1.0 Å) / 12 Cu / 12 Cu, with 2.1, 2.1, 2.1 and 2.1 Å between their mean heights. Those foreign atoms have 6 bonds to each other. The plane there that the fewest bonds between the leads' atoms cross has 80% as many as in the lower crystal, counting a bond as fading from 2.6 to 2.91 Å. Other forms, in r²SCAN: 0.356 (0.01 J/m² higher) and 0.356 (0.01 J/m² higher).", "r²SCAN": 0.353, "PBEsol": 0.345, "LAK": 0.369}, {"member": "Al-terminated CuAl2(110)", "note": "It has 8.2 per nm². From the bottom up, the repeat's layers of atoms around the B are 6 Cu / 3 Al / 6 Al / 5 Cu + 3 Al + 1 B (over 0.9 Å) / 2 Al + 2 B / 5 Al + 2 B / 3 Al / 6 Cu / 3 Al / 6 Al, with 0.7, 1.3, 1.8, 1.2, 1.2, 1.3, 0.7, 0.8 and 1.3 Å between their mean heights. Those foreign atoms have 4 bonds to each other. The plane there that the fewest bonds between the leads' atoms cross has 72% as many as in the lower crystal, counting a bond as fading from 2.63 to 2.94 Å. In r²SCAN, PBEsol and LAK: a crystal's potential in the slab strays from its bulk's by over 0.15 eV somewhere, so the slab may be too short. Other forms, in r²SCAN: 0.651 (0.04 J/m² higher) and 0.705 (0.11 J/m² higher).", "r²SCAN": 0.705, "PBEsol": 0.662, "LAK": 0.724}, {"member": "Al3Sc(111)", "note": "It has 8.1 per nm². From the bottom up, the repeat's layers of atoms around the B are 9 Al + 3 Sc / 9 Al + 1 Sc / 1 B + 1 Sc / 6 Al + 3 B + 3 Sc / 3 B / 9 Al + 3 Sc / 9 Al + 3 Sc, with 2.3, 0.9, 1.3, 0.9, 1.6 and 2.4 Å between their mean heights. Those foreign atoms have 6 bonds to each other. The plane there that the fewest bonds between the leads' atoms cross has 63% as many as in the lower crystal, counting a bond as fading from 2.98 to 3.32 Å. Other forms, in r²SCAN: 1.65 (0.00 J/m² higher) and 1.55 (0.03 J/m² higher).", "r²SCAN": 1.72, "PBEsol": 1.71, "LAK": 1.74}, {"member": "C54 TiSi2(001)", "note": "It has 6.8 per nm². From the bottom up, the repeat's layers of atoms around the B are 6 Si + 3 Ti / 6 Si + 3 Ti / 1 B / 6 Si + 3 Ti / 1 B / 6 Si + 3 Ti / 2 B / 6 Si + 3 Ti / 6 Si + 3 Ti, with 2.1, 1.2, 1.0, 1.1, 1.2, 1.1, 1.3 and 2.1 Å between their mean heights. The plane there that the fewest bonds between the leads' atoms cross has 62% as many as in the lower crystal, counting a bond as fading from 2.62 to 2.93 Å. Other forms, in r²SCAN: 2.03 (0.01 J/m² higher) and 2.37 (0.04 J/m² higher).", "r²SCAN": 2.02, "PBEsol": 2.03, "LAK": 2.0}, {"member": "Co(0001)"}, {"member": "Ir(111)", "note": "It has 6.9 per nm². From the bottom up, the repeat's layers of atoms around the B are 9 Ir / 9 Ir / 4 B / 9 Ir / 9 Ir, with 2.2, 1.4, 1.4 and 2.2 Å between their mean heights. The plane there that the fewest bonds between the leads' atoms cross has 33% as many as in the lower crystal, counting a bond as fading from 2.8 to 3.13 Å. Other forms, in r²SCAN: 0.716 (0.04 J/m² higher) and 0.739 (0.05 J/m² higher).", "r²SCAN": 0.766, "PBEsol": 0.699, "LAK": 0.843, "PBEsol+SOC": 0.736}, {"member": "Mo(110)", "note": "It has 7.1 per nm². From the bottom up, the repeat's layers of atoms around the B are 8 Mo / 8 Mo / 1 B / 7 Mo + 2 B / 1 B / 8 Mo / 8 Mo, with 2.2, 1.4, 0.9, 0.9, 1.4 and 2.2 Å between their mean heights. Those foreign atoms have 4 bonds to each other. The plane there that the fewest bonds between the leads' atoms cross has 85% as many as in the lower crystal, counting a bond as fading from 2.81 to 3.14 Å. Other forms, in r²SCAN: 0.402 (0.01 J/m² higher) and 0.415 (0.06 J/m² higher).", "r²SCAN": 0.357, "PBEsol": 0.335, "LAK": 0.38}, {"member": "MoSi2(110)", "note": "It has 7.1 per nm². From the bottom up, the repeat's layers of atoms around the B are 8 Si + 4 Mo / 8 Si + 4 Mo / 6 Si + 5 B + 3 Mo (over 0.9 Å) / 8 Si + 4 Mo / 8 Si + 4 Mo, with 2.3, 2.3, 2.3 and 2.3 Å between their mean heights. Those foreign atoms have 7 bonds to each other. The plane there that the fewest bonds between the leads' atoms cross has 74% as many as in the lower crystal, counting a bond as fading from 2.68 to 3.0 Å. In r²SCAN, PBEsol and LAK: a crystal has few channels. Other forms, in r²SCAN: 3.16 (0.09 J/m² higher) and 8.99 (0.14 J/m² higher).", "r²SCAN": 3.78, "PBEsol": 3.04, "LAK": 5.24}, {"member": "NiAl(110)", "note": "It has 6.9 per nm². From the bottom up, the repeat's layers of atoms around the B are 5 Al + 5 Ni / 5 Al + 5 Ni / 4 Al + 4 Ni + 2 B (over 0.8 Å) / 4 Al + 4 Ni + 2 B (over 0.9 Å) / 5 Al + 5 Ni / 5 Al + 5 Ni, with 2.0, 2.0, 1.9, 2.0 and 2.0 Å between their mean heights. Those foreign atoms have 2 bonds to each other. The plane there that the fewest bonds between the leads' atoms cross has 80% as many as in the lower crystal, counting a bond as fading from 2.55 to 2.85 Å. Other forms, in r²SCAN: 0.55 (0.02 J/m² higher) and 0.493 (0.02 J/m² higher).", "r²SCAN": 0.682, "PBEsol": 0.655, "LAK": 0.717}, {"member": "NiSi(010)", "note": "It has 7.0 per nm². From the bottom up, the repeat's layers of atoms around the B are 4 Ni + 4 Si / 4 Ni + 4 Si / 4 B + 3 Ni + 3 Si / 4 Ni + 4 Si / 4 Ni + 4 Si, with 1.7, 1.7, 1.7 and 1.7 Å between their mean heights. Those foreign atoms have 5 bonds to each other. The plane there that the fewest bonds between the leads' atoms cross has 68% as many as in the lower crystal, counting a bond as fading from 2.33 to 2.6 Å. Other forms, in r²SCAN: 1.62 (0.00 J/m² higher) and 0.852 (0.13 J/m² higher).", "r²SCAN": 1.61, "PBEsol": 1.59, "LAK": 1.62}, {"member": "Rh(111)", "note": "It has 7.1 per nm². From the bottom up, the repeat's layers of atoms around the B are 9 Rh / 9 Rh / 4 B / 9 Rh / 9 Rh, with 2.2, 1.4, 1.4 and 2.2 Å between their mean heights. The plane there that the fewest bonds between the leads' atoms cross has 33% as many as in the lower crystal, counting a bond as fading from 2.77 to 3.09 Å. Other forms, in r²SCAN: 0.589 (0.03 J/m² higher) and 0.586 (0.05 J/m² higher).", "r²SCAN": 0.608, "PBEsol": 0.566, "LAK": 0.639}, {"member": "Ru(0001)", "note": "It has 7.0 per nm². From the bottom up, the repeat's layers of atoms around the B are 9 Ru / 9 Ru / 4 B / 9 Ru / 9 Ru, with 2.1, 1.3, 1.3 and 2.1 Å between their mean heights. The plane there that the fewest bonds between the leads' atoms cross has 22% as many as in the lower crystal, counting a bond as fading from 2.72 to 3.04 Å. Other forms, in r²SCAN: 0.467 (0.02 J/m² higher) and 0.466 (0.04 J/m² higher).", "r²SCAN": 0.511, "PBEsol": 0.498, "LAK": 0.531}, {"member": "RuAl(110)", "note": "It has 7.9 per nm². From the bottom up, the repeat's layers of atoms around the B are 5 Al + 5 Ru / 5 Al + 5 Ru / 2 B / 4 Al + 4 Ru + 1 B / 2 B / 5 Al + 5 Ru / 5 Al + 5 Ru, with 2.1, 1.4, 0.8, 0.8, 1.4 and 2.1 Å between their mean heights. Those foreign atoms have 4 bonds to each other. The plane there that the fewest bonds between the leads' atoms cross has 73% as many as in the lower crystal, counting a bond as fading from 2.66 to 2.97 Å. Other forms, in r²SCAN: 1.97 (0.07 J/m² higher) and 1.36 (0.10 J/m² higher).", "r²SCAN": 1.28, "PBEsol": 1.24, "LAK": 1.3}, {"member": "Si-terminated CoSi2(111)", "note": "It has 8.2 per nm². From the bottom up, the repeat's layers of atoms around the B are 5 Si / 5 Co / 5 Si / 5 B / 5 Si / 5 Co / 5 Si, with 0.8, 0.7, 1.2, 1.2, 0.7 and 0.8 Å between their mean heights. The plane there that the fewest bonds between the leads' atoms cross has 42% as many as in the lower crystal, counting a bond as fading from 2.37 to 2.65 Å.", "r²SCAN": 1.33, "PBEsol": 1.34, "LAK": 1.33}, {"member": "W(110)", "note": "It has 7.0 per nm². From the bottom up, the repeat's layers of atoms around the B are 8 W / 8 W / 1 B / 7 W + 2 B / 1 B / 8 W / 8 W, with 2.2, 1.4, 0.9, 0.9, 1.4 and 2.2 Å between their mean heights. Those foreign atoms have 4 bonds to each other. The plane there that the fewest bonds between the leads' atoms cross has 86% as many as in the lower crystal, counting a bond as fading from 2.83 to 3.16 Å. Other forms, in r²SCAN: 0.633 (0.02 J/m² higher) and 0.654 (0.13 J/m² higher).", "r²SCAN": 0.498, "PBEsol": 0.474, "LAK": 0.511, "PBEsol+SOC": 0.58}]}, {"quantity": "the least work of separation that was found, with the foreign atoms free to take either face, in J/m²", "methods_and_checks": ["Plane-wave DFT, at 0 K, with the other methods as single points. A join with foreign atoms is in the lowest form that was found with the conductors' faces free to rearrange, and not as a process would leave it. Leads of one conductor are aligned or twinned, so their clean join has no ordinary grain boundary and little or no resistance, whereas two conductors' has its own. Its values can differ twofold between nearly tied forms, or between repeats. The work of separation is the least that was found for a cut at the join, with the foreign atoms free to take any place on either face, so a fast crack may need more. The leads' atoms only relax after each such move, though that can rebuild a face. None comes from or goes to the bulk on parting, so the faces keep any vacancies of the join. Works of adhesion missed our lab check, on 12 similar pairs, nearly all with Cu. Clean cells at 0 K differed from the measurements, most of which were made hot, by 99% of their size on average (10 too high)."], "members": [{"member": "Cu(111)", "note": "It has 7.5 per nm². From the bottom up, the repeat's layers of atoms around the B are 12 Cu / 12 Cu / 10 Cu + 5 B (over 1.0 Å) / 12 Cu / 12 Cu, with 2.1, 2.1, 2.1 and 2.1 Å between their mean heights. Those foreign atoms have 6 bonds to each other. The plane there that the fewest bonds between the leads' atoms cross has 80% as many as in the lower crystal, counting a bond as fading from 2.6 to 2.91 Å. On parting, 10 Cu of the leads moved by over 1 Å (up to 1.4), and the work includes whatever that rebuilding gains.", "r²SCAN": 2.71, "PBEsol": 2.92, "RPBE": 1.92}, {"member": "Al-terminated CuAl2(110)", "note": "It has 8.2 per nm². From the bottom up, the repeat's layers of atoms around the B are 6 Cu / 3 Al / 6 Al / 5 Cu + 3 Al + 1 B (over 0.9 Å) / 2 Al + 2 B / 5 Al + 2 B / 3 Al / 6 Cu / 3 Al / 6 Al, with 0.7, 1.3, 1.8, 1.2, 1.2, 1.3, 0.7, 0.8 and 1.3 Å between their mean heights. Those foreign atoms have 4 bonds to each other. The plane there that the fewest bonds between the leads' atoms cross has 72% as many as in the lower crystal, counting a bond as fading from 2.63 to 2.94 Å. On parting, 3 Al of the leads moved by over 1 Å (up to 1.6), and the work includes whatever that rebuilding gains.", "r²SCAN": 2.21, "PBEsol": 2.49, "RPBE": 1.78}, {"member": "Al3Sc(111)", "note": "It has 8.1 per nm². From the bottom up, the repeat's layers of atoms around the B are 9 Al + 3 Sc / 9 Al + 1 Sc / 1 B + 1 Sc / 6 Al + 3 B + 3 Sc / 3 B / 9 Al + 3 Sc / 9 Al + 3 Sc, with 2.3, 0.9, 1.3, 0.9, 1.6 and 2.4 Å between their mean heights. Those foreign atoms have 6 bonds to each other. The plane there that the fewest bonds between the leads' atoms cross has 63% as many as in the lower crystal, counting a bond as fading from 2.98 to 3.32 Å.", "r²SCAN": 2.29, "PBEsol": 2.41, "RPBE": 1.9}, {"member": "C54 TiSi2(001)", "note": "It has 6.8 per nm². From the bottom up, the repeat's layers of atoms around the B are 6 Si + 3 Ti / 6 Si + 3 Ti / 1 B / 6 Si + 3 Ti / 1 B / 6 Si + 3 Ti / 2 B / 6 Si + 3 Ti / 6 Si + 3 Ti, with 2.1, 1.2, 1.0, 1.1, 1.2, 1.1, 1.3 and 2.1 Å between their mean heights. The plane there that the fewest bonds between the leads' atoms cross has 62% as many as in the lower crystal, counting a bond as fading from 2.62 to 2.93 Å. On parting, 1 Si of the leads moved by over 1 Å (up to 1.8), and the work includes whatever that rebuilding gains.", "r²SCAN": 3.19, "PBEsol": 3.67, "RPBE": 2.75}, {"member": "Co(0001)"}, {"member": "Ir(111)", "note": "It has 6.9 per nm². From the bottom up, the repeat's layers of atoms around the B are 9 Ir / 9 Ir / 4 B / 9 Ir / 9 Ir, with 2.2, 1.4, 1.4 and 2.2 Å between their mean heights. The plane there that the fewest bonds between the leads' atoms cross has 33% as many as in the lower crystal, counting a bond as fading from 2.8 to 3.13 Å.", "r²SCAN": 4.71, "PBEsol": 5.0, "RPBE": 3.92}, {"member": "Mo(110)", "note": "It has 7.1 per nm². From the bottom up, the repeat's layers of atoms around the B are 8 Mo / 8 Mo / 1 B / 7 Mo + 2 B / 1 B / 8 Mo / 8 Mo, with 2.2, 1.4, 0.9, 0.9, 1.4 and 2.2 Å between their mean heights. Those foreign atoms have 4 bonds to each other. The plane there that the fewest bonds between the leads' atoms cross has 85% as many as in the lower crystal, counting a bond as fading from 2.81 to 3.14 Å.", "r²SCAN": 5.52, "PBEsol": 5.78, "RPBE": 4.82}, {"member": "MoSi2(110)", "note": "It has 7.1 per nm². From the bottom up, the repeat's layers of atoms around the B are 8 Si + 4 Mo / 8 Si + 4 Mo / 6 Si + 5 B + 3 Mo (over 0.9 Å) / 8 Si + 4 Mo / 8 Si + 4 Mo, with 2.3, 2.3, 2.3 and 2.3 Å between their mean heights. Those foreign atoms have 7 bonds to each other. The plane there that the fewest bonds between the leads' atoms cross has 74% as many as in the lower crystal, counting a bond as fading from 2.68 to 3.0 Å.", "r²SCAN": 3.41, "PBEsol": 3.79, "RPBE": 2.97}, {"member": "NiAl(110)", "note": "It has 6.9 per nm². From the bottom up, the repeat's layers of atoms around the B are 5 Al + 5 Ni / 5 Al + 5 Ni / 4 Al + 4 Ni + 2 B (over 0.8 Å) / 4 Al + 4 Ni + 2 B (over 0.9 Å) / 5 Al + 5 Ni / 5 Al + 5 Ni, with 2.0, 2.0, 1.9, 2.0 and 2.0 Å between their mean heights. Those foreign atoms have 2 bonds to each other. The plane there that the fewest bonds between the leads' atoms cross has 80% as many as in the lower crystal, counting a bond as fading from 2.55 to 2.85 Å. On parting, 1 Ni of the leads moved by over 1 Å (up to 1.3), and the work includes whatever that rebuilding gains.", "r²SCAN": 3.31, "PBEsol": 3.45, "RPBE": 2.69}, {"member": "NiSi(010)", "note": "It has 7.0 per nm². From the bottom up, the repeat's layers of atoms around the B are 4 Ni + 4 Si / 4 Ni + 4 Si / 4 B + 3 Ni + 3 Si / 4 Ni + 4 Si / 4 Ni + 4 Si, with 1.7, 1.7, 1.7 and 1.7 Å between their mean heights. Those foreign atoms have 5 bonds to each other. The plane there that the fewest bonds between the leads' atoms cross has 68% as many as in the lower crystal, counting a bond as fading from 2.33 to 2.6 Å.", "r²SCAN": 3.43, "PBEsol": 3.77, "RPBE": 2.77}, {"member": "Rh(111)", "note": "It has 7.1 per nm². From the bottom up, the repeat's layers of atoms around the B are 9 Rh / 9 Rh / 4 B / 9 Rh / 9 Rh, with 2.2, 1.4, 1.4 and 2.2 Å between their mean heights. The plane there that the fewest bonds between the leads' atoms cross has 33% as many as in the lower crystal, counting a bond as fading from 2.77 to 3.09 Å.", "r²SCAN": 4.05, "PBEsol": 4.49, "RPBE": 3.27}, {"member": "Ru(0001)", "note": "It has 7.0 per nm². From the bottom up, the repeat's layers of atoms around the B are 9 Ru / 9 Ru / 4 B / 9 Ru / 9 Ru, with 2.1, 1.3, 1.3 and 2.1 Å between their mean heights. The plane there that the fewest bonds between the leads' atoms cross has 22% as many as in the lower crystal, counting a bond as fading from 2.72 to 3.04 Å.", "r²SCAN": 5.12, "PBEsol": 5.54, "RPBE": 4.41}, {"member": "RuAl(110)", "note": "It has 7.9 per nm². From the bottom up, the repeat's layers of atoms around the B are 5 Al + 5 Ru / 5 Al + 5 Ru / 2 B / 4 Al + 4 Ru + 1 B / 2 B / 5 Al + 5 Ru / 5 Al + 5 Ru, with 2.1, 1.4, 0.8, 0.8, 1.4 and 2.1 Å between their mean heights. Those foreign atoms have 4 bonds to each other. The plane there that the fewest bonds between the leads' atoms cross has 73% as many as in the lower crystal, counting a bond as fading from 2.66 to 2.97 Å.", "r²SCAN": 4.52, "PBEsol": 4.75, "RPBE": 3.85}, {"member": "Si-terminated CoSi2(111)", "note": "It has 8.2 per nm². From the bottom up, the repeat's layers of atoms around the B are 5 Si / 5 Co / 5 Si / 5 B / 5 Si / 5 Co / 5 Si, with 0.8, 0.7, 1.2, 1.2, 0.7 and 0.8 Å between their mean heights. The plane there that the fewest bonds between the leads' atoms cross has 42% as many as in the lower crystal, counting a bond as fading from 2.37 to 2.65 Å. On parting, 1 Si of the leads moved by over 1 Å (up to 3.0), and the work includes whatever that rebuilding gains.", "r²SCAN": 2.98, "PBEsol": 3.03, "RPBE": 2.29}, {"member": "W(110)", "note": "It has 7.0 per nm². From the bottom up, the repeat's layers of atoms around the B are 8 W / 8 W / 1 B / 7 W + 2 B / 1 B / 8 W / 8 W, with 2.2, 1.4, 0.9, 0.9, 1.4 and 2.2 Å between their mean heights. Those foreign atoms have 4 bonds to each other. The plane there that the fewest bonds between the leads' atoms cross has 86% as many as in the lower crystal, counting a bond as fading from 2.83 to 3.16 Å. On parting, 1 W of the leads moved by over 1 Å (up to 1.4), and the work includes whatever that rebuilding gains.", "r²SCAN": 6.18, "PBEsol": 6.37, "RPBE": 5.42}]}]}